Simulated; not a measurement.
{"formula": "Li2PaCl6", "space_group": "P4_2/mnm", "property": "refractive index and optical absorption", "method": {"name": "r²SCAN by independent particles, moved to HSE06's gap, without excitons, local fields, phonons or spin–orbit coupling", "program": "dft", "known_error": "We have no test on magnets, and in our tests on 54 other crystals with direct gaps over 1.2 eV, it missed the refractive index measured below the gap by 3% on average."}, "notes": ["Spin–orbit coupling, which is left out, splits a partly filled f shell, and may change the gap and this spectrum markedly.", "The onsets share the error of HSE06's gap. We have no test on such magnets, and in our tests on four magnetic dioxides of actinides HSE06 missed the measured gap by 0.3 eV on average.", "Coordinates of k are in the reciprocal axes of the conventional cell.", "The remaining notes are on the crystal's structure and ground state.", "Few compounds of Pa have been made, so a missing competing phase is likelier than usual.", "A partly filled 5f shell has several states in r²SCAN, and a calculation can end in one that is up to 0.1 eV per atom above the lowest, with another gap and another ranking of the magnetic orders.", "r²SCAN puts the filled 5f levels of protactinium too high and the empty ones too low, so the real gap may be much wider than r²SCAN's, as it was by 1.5 to 2 eV in our tests of three dioxides.", "With spin–orbit coupling a gap in r²SCAN is usually too narrow, so it needn't be nearer the real one than the gap without.", "r²SCAN can choose the wrong magnetic order, or give one to a crystal that really has none."], "caution": "Some of these results are doubtful; see the notes after them.", "structure": {"cell": {"a": 6.207, "c": 11.594}, "sites": [["Li", "4e", 0, 0, 0.3344], ["Pa", "2a", 0, 0, 0], ["Cl", "4f", 0.3041, 0.3041, 0], ["Cl", "8j", 0.2982, 0.2982, 0.3297]], "relaxed_in": "r²SCAN", "starting_structure": "a calculated one from the Open Quantum Materials Database"}, "values": {"refractive_index_at_long_wavelengths": 1.71, "electronic_permittivity": 2.93, "refractive_index_at_589_nm": 1.73, "refractive_index_at_589_nm_by_polarisation": {"across c": 1.72, "along c": 1.75}, "birefringence_at_long_wavelengths": 0.026, "birefringence_at_589_nm": 0.028, "abbe_number": 45, "onset_of_direct_absorption_at_1_per_μm_eV": 3.47, "onset_above_band_gap_eV": 0.05, "onset_of_direct_absorption_at_10_per_μm_eV": 6.54, "direct_absorption_at_589_nm_per_μm": 0, "efficiency_of_an_ideal_solar_cell_0.5_μm_thick_by_direct_absorption_percent": 0.4}, "ground_state": {"method": "r²SCAN", "program": "dft", "energy_above_hull_meV_per_atom": 0, "magnetic_order": "ferromagnetic", "kind_of_order_is_decided_in_this_method": false}, "notes_on_the_results": {"notes": ["Every transition is moved up by 2.13 eV, which makes the least direct gap 3.45 eV, as in HSE06. That is also its band gap, to within 0.02 eV.", "The transition across r²SCAN's least direct gap, at a point near k = (0.25, 0.25, 0.5), is forbidden or nearly so: its Kane energy 2|p|²/m is under 0.01 eV. No transition at that point up to 3.0 eV higher has a mean Kane energy of 1 eV.", "Some polarisation reaches 1 per μm at 3.45 eV, and each has done so by 4.79 eV. But they don't all reach it at once until 4.96 eV. By axis, it is first reached at 4.78 eV across c and 3.45 eV along c.", "Up to 10 eV, the mean ε₂, smoothed by 0.1 eV, has peaks of 0.42 at 5.1 eV, 1.8 at 7.0 eV and 4.3 at 8.8 eV.", "The shift exceeds the gap that it corrects, so the strength of the absorption near the edge is uncertain. Where that absorption is strong, the index is uncertain too, even at long wavelengths. In a magnet one shift for all transitions is crude, and those within an ion's own shell, which colour many such crystals, are missing. With Pa, spin–orbit coupling could lower the edge by anything from almost nothing to about 1.2 eV, and no value from this spectrum is corrected for that. If p, d or f levels of Pa form a band edge, spin–orbit coupling mixes them, which can brighten a weak or forbidden transition, though not one that parity forbids, and can shrink the spread between polarisations. r²SCAN misplaces the f levels of Pa, so the transitions from or to them are unreliable.", "The remaining notes are on the crystal's structure and ground state.", "The ground state's moments on protactinium are the spins alone, without the orbital moments that spin–orbit coupling brings. The real moments on protactinium, and their order, may be quite different, or they may vanish.", "The magnetic order is undecided, since the lowest states are too close to rank with confidence."]}, "run_times": {"this_property": ["HSE06 single point with band energies, 2 runs (18 atoms, 18 k-points, bands at 8 k-points, spin-polarised): 3.1 to 4.0 min each on 16 vCPUs (AMD EPYC).", "PBEsol+U single point, 2 runs (18 atoms, 8 k-points, spin-polarised): 11 s each on 4 vCPUs (Intel Xeon).", "PBEsol+U search for the lowest filling of the orbitals (18 atoms, 8 k-points, spin-polarised, light settings): 41 s on 4 vCPUs (Intel Xeon).", "r²SCAN single point with independent-particle optics, 2 runs (18 atoms, 128 k-points, spin-polarised): 38 s (1 k-point for the optics, 51 empty bands) and 9.6 min (106 empty bands, k·p interpolation between the k-points) on 16 vCPUs (Intel Xeon).", "Together these used 4.7 vCPU-hours."]}}